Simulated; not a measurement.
{"material": "amorphous SiO₂/largely crystalline HfO₂ with an oxide layer of 50% Ge and 50% Sr, at 3.6×10¹⁴ cations/cm²", "family": "thinner and thicker dipole layers between amorphous silica and largely crystalline hafnia", "design": {"dopant": "Sr", "codopant": "Ge", "share": 50, "cations": 4}, "added_cations_1e14_per_cm2": {"Ge": 1.81, "Sr": 1.81}, "method": "Learned potentials made this structure. NEP89 quenched the two films, and PET-MAD relaxed them, and then, with every mass set to 25 u, melted the middle of the stack at 5000 K, held it at 3200 K for 4.5 ps, cooled it to 1400 K in 9 ps and then to 100 K, and relaxed it. r²SCAN at 500 eV (PAW, Γ point, dipole correction) then relaxed it for up to 12 steps, towards 0.12 eV/Å. Atoms tagged 0 stayed where the potentials put them, and those tagged 2 moved as one body. The undoped stacks' and crystalline oxides' values were calculated beforehand in the DFT code, with the same PAW files. A threshold shift is the vacuum step of a blank, which is the same stack with a layer of HfO₂, less this stack's. The blank's layer has as many cations as this one. What HSE06 adds to the blank is taken from a blank with eight. No cell was tested for whether bonds still join the silica to the hafnia.", "check_against_measurements": "At this dose the method failed its check. With La, Al and Y, mean shifts from the blank were 0.165 V off, where predicting no shift gives 0.166, though the three came out in the measured order. From the stack with no layer, which wasn't the check's zero, they were 0.05 V off. The measured values were interpolated or scaled from other doses, and the other elements and quantities are unchecked at this one. No measured shift was compared for Ge. Measured with Sr alone, in other stacks: the most negative of five caps of unknown dose (Kirsch et al., Applied Physics Letters, 2008), whose shifts were 0.25 to 0.6 V in size (Sivasubramani et al., VLSI Symposium 2007).", "limits": "There is no silicon channel, gate metal or fixed charge, and the layer was put at the interface by hand. The potentials have no explicit long-range electrostatics. PET-MAD's energies favour large dipoles more than r²SCAN's do, so it probably exaggerates differences between layers. The slab's free faces can set its gap. The melt's height is fixed by an assumed volume for each oxide, which the added thickness mostly repeats.", "note": "This is one small glass. Its step scatters from glass to glass by 0.6 to 1.2 V, depending on the layer, so only the mean of many is a prediction. A state's shares are as the DFT code divides it among the atoms, and another division would give other shares.", "zero_of_the_shifts": "The blank only adds HfO₂ to HfO₂, which should shift nothing, yet its vacuum step lies 0.21 ± 0.05 V from that of the stack with no layer, for an unknown cause. So the zero of these shifts is unsure by about that much, and those from the blank were mostly more negative than the measured ones.", "threshold_shift_of_all_cells_V": {"mean": -0.44, "standard_error": 0.072, "cells": 128, "mean_from_the_stack_with_no_layer": -0.226}, "r2SCAN": {"vacuum_step_hafnia_less_silica_eV": -0.852, "slab_gap_eV": 4.162, "highest_filled_state_shares": {"O": 0.95, "Si": 0.01, "Hf": 0.04, "Ge": 0.0, "Sr": 0.0}, "lowest_empty_state_shares": {"O": 0.4, "Si": 0.0, "Hf": 0.6, "Ge": 0.0, "Sr": 0.0}, "threshold_shift_V": -0.377, "largest_force_left_eV_per_angstrom": 0.292, "dopants": {"Ge": {"effective_coordination_number": 3.91, "oxygen_bond_angstrom": 1.755, "share_of_its_oxygens_on_Si": 0.14, "share_of_its_oxygens_on_Hf": 0.57}, "Sr": {"effective_coordination_number": 4.61, "oxygen_bond_angstrom": 2.556, "share_of_its_oxygens_on_Si": 0.55, "share_of_its_oxygens_on_Hf": 0.73}}, "Si_O_Si_bridges": 44, "oxygens_on_one_Si": 8, "O_O_bonds": 0}, "structure_from_the_learned_potentials": {"cell_angstrom": [10.5, 10.5, 28.0], "elements": "O Si Si O O O Si O O O O Si O Si Si O Si Si O O O Si Si O O O O O O O O O Si O O O Si Si O O O Si O O O O Si O Si O Si O O O O Si O O Si Si O O Si Si O O Si O Si O O O Hf O O Hf O O Hf O O O Hf Hf Hf O O Hf O O Hf O O Hf O O O Hf O O O O O O Hf Hf O O O O O O O O O O O Hf Hf O O O O O O Hf Hf O O Hf O O Hf Hf Hf O O O O Hf O Hf Hf Hf O O O Ge O O O Ge Sr Sr", "tags": "1101111001111010111110111011011110010100000000110000011001111100100100001221221122211221221112221111111221112112122212211121221222112222211112211111111111", "positions_angstrom": [[1.54, 2.549, 9.605], [1.65, 7.894, 9.363], [0.545, 3.571, 8.864], [0.596, 2.292, 12.091], [0.031, 4.625, 9.988], [8.443, 3.014, 11.951], [4.728, 2.514, 11.574], [4.433, 6.752, 5.277], [5.133, 9.379, 5.773], [8.716, 9.464, 10.563], [4.852, 5.502, 9.517], [10.053, 6.071, 10.576], [9.047, 0.544, 12.632], [8.955, 9.348, 6.914], [5.291, 10.206, 12.959], [5.259, 4.156, 5.333], [1.398, 6.393, 15.611], [8.316, 9.652, 12.134], [1.9, 6.445, 17.2], [5.063, 2.112, 10.023], [7.553, 5.374, 12.608], [8.358, 6.497, 8.167], [3.467, 9.884, 10.976], [5.783, 3.597, 12.174], [3.188, 3.034, 11.675], [4.256, 7.725, 7.715], [8.699, 6.438, 9.745], [10.084, 6.003, 12.166], [6.817, 6.023, 8.091], [4.95, 1.216, 12.486], [0.556, 2.091, 15.328], [6.709, 9.759, 12.295], [5.67, 0.725, 9.419], [9.848, 2.943, 7.89], [9.446, 10.3, 8.128], [4.01, 9.31, 12.408], [4.066, 5.213, 5.711], [1.911, 2.159, 11.135], [5.896, 3.523, 7.744], [5.955, 1.586, 5.818], [10.474, 4.151, 5.6], [6.244, 3.152, 6.198], [1.408, 8.662, 7.951], [2.59, 8.597, 5.71], [10.284, 9.016, 5.988], [8.441, 7.936, 7.488], [7.283, 4.131, 11.647], [9.655, 1.389, 10.225], [6.064, 0.06, 6.432], [7.864, 3.404, 6.011], [1.165, 8.214, 6.418], [2.559, 4.74, 5.264], [1.379, 4.453, 7.767], [7.266, 0.799, 9.544], [2.484, 0.646, 11.075], [1.242, 4.994, 6.215], [0.971, 6.608, 6.246], [2.468, 6.521, 9.209], [9.549, 1.853, 11.788], [8.779, 0.222, 9.54], [4.833, 10.061, 10.171], [7.078, 4.216, 10.033], [9.262, 3.897, 6.675], [3.867, 6.323, 8.504], [2.488, 8.75, 10.435], [5.434, 0.229, 7.931], [4.122, 8.143, 6.116], [0.377, 7.432, 10.186], [6.134, 4.733, 8.805], [9.126, 5.378, 7.317], [7.634, 10.082, 6.274], [3.843, 5.244, 7.31], [3.962, 2.254, 17.432], [5.571, 7.648, 20.92], [5.57, 10.371, 20.726], [7.55, 2.362, 17.448], [9.07, 7.647, 20.918], [7.322, 5.161, 22.681], [3.872, 7.434, 17.09], [8.63, 0.666, 16.959], [9.073, 10.371, 20.727], [0.32, 2.721, 22.731], [9.071, 3.868, 22.308], [8.971, 5.286, 18.578], [6.914, 0.073, 15.696], [3.82, 5.162, 22.681], [9.069, 2.397, 20.918], [7.297, 7.441, 16.768], [3.82, 7.97, 22.733], [7.32, 2.72, 22.736], [9.127, 10.166, 18.597], [2.451, 0.703, 16.918], [2.798, 7.162, 15.14], [9.072, 9.118, 22.31], [0.321, 7.97, 22.733], [0.322, 10.412, 22.684], [0.995, 4.826, 15.366], [2.175, 5.056, 18.686], [7.561, 6.164, 15.134], [8.9, 8.413, 12.944], [5.672, 0.842, 17.181], [7.384, 9.062, 18.439], [9.05, 6.704, 17.285], [0.32, 5.162, 22.681], [2.071, 3.868, 22.308], [8.906, 6.62, 13.73], [7.173, 6.353, 19.035], [0.29, 1.018, 19.13], [7.32, 10.41, 22.683], [3.848, 6.33, 18.961], [5.467, 8.682, 16.855], [9.072, 5.121, 20.724], [3.552, 8.956, 18.432], [2.072, 10.37, 20.726], [5.571, 5.122, 20.725], [5.571, 2.397, 20.921], [5.689, 3.398, 17.094], [5.571, 3.868, 22.308], [7.32, 6.533, 21.208], [3.871, 0.986, 19.079], [7.9, 8.874, 15.556], [0.343, 5.778, 19.171], [2.071, 2.396, 20.918], [9.385, 3.675, 17.154], [3.821, 2.721, 22.734], [3.82, 1.281, 21.209], [5.635, 4.908, 18.581], [7.321, 7.97, 22.735], [2.07, 5.122, 20.725], [2.071, 9.118, 22.309], [7.385, 1.138, 19.124], [1.703, 3.406, 17.608], [0.32, 6.532, 21.207], [5.572, 9.118, 22.31], [0.319, 1.282, 21.208], [2.07, 7.648, 20.917], [3.821, 10.412, 22.684], [7.435, 3.896, 18.777], [3.482, 2.483, 15.436], [1.851, 10.266, 18.608], [2.06, 0.104, 14.068], [7.32, 1.282, 21.21], [3.82, 6.533, 21.207], [5.486, 9.929, 18.603], [0.316, 9.128, 18.21], [5.424, 6.104, 16.888], [0.182, 7.117, 14.794], [2.158, 1.304, 15.232], [5.385, 10.148, 14.519], [3.868, 3.796, 18.771], [7.217, 2.054, 15.372], [0.462, 3.466, 16.36], [6.059, 4.204, 14.761], [1.584, 8.54, 13.315]]}, "structure_after_r2SCAN": {"cell_angstrom": [10.5, 10.5, 28.0], "elements": "O Si Si O O O Si O O O O Si O Si Si O Si Si O O O Si Si O O O O O O O O O Si O O O Si Si O O O Si O O O O Si O Si O Si O O O O Si O O Si Si O O Si Si O O Si O Si O O O Hf O O Hf O O Hf O O O Hf Hf Hf O O Hf O O Hf O O Hf O O O Hf O O O O O O Hf Hf O O O O O O O O O O O Hf Hf O O O O O O Hf Hf O O Hf O O Hf Hf Hf O O O O Hf O Hf Hf Hf O O O Ge O O O Ge Sr Sr", "tags": "1101111001111010111110111011011110010100000000110000011001111100100100001221221122211221221112221111111221112112122212211121221222112222211112211111111111", "positions_angstrom": [[1.562, 2.576, 9.627], [1.615, 7.87, 9.361], [0.545, 3.571, 8.864], [0.589, 2.298, 12.094], [0.003, 4.609, 10.003], [8.446, 3.065, 11.992], [4.753, 2.404, 11.658], [4.433, 6.752, 5.277], [5.133, 9.379, 5.773], [8.851, 9.437, 10.615], [4.854, 5.504, 9.512], [9.992, 6.043, 10.62], [9.035, 0.564, 12.625], [8.955, 9.348, 6.914], [5.329, 10.063, 12.938], [5.259, 4.156, 5.333], [1.069, 5.636, 15.646], [8.377, 9.614, 12.181], [1.632, 5.557, 17.223], [5.102, 1.991, 10.126], [7.475, 5.516, 12.366], [8.358, 6.497, 8.167], [3.402, 9.84, 10.994], [5.808, 3.516, 12.216], [3.225, 2.978, 11.736], [4.256, 7.725, 7.715], [8.675, 6.43, 9.743], [10.021, 6.037, 12.218], [6.817, 6.023, 8.091], [4.993, 1.172, 12.708], [0.302, 1.307, 15.287], [6.745, 9.77, 12.197], [5.666, 0.617, 9.451], [9.848, 2.943, 7.89], [9.446, 10.3, 8.128], [4.023, 9.258, 12.362], [4.066, 5.213, 5.711], [1.918, 2.158, 11.159], [5.896, 3.523, 7.744], [5.955, 1.586, 5.818], [10.474, 4.151, 5.6], [6.244, 3.152, 6.198], [1.408, 8.662, 7.951], [2.59, 8.597, 5.71], [10.284, 9.016, 5.988], [8.441, 7.936, 7.488], [7.248, 4.137, 11.629], [9.607, 1.426, 10.218], [6.064, 0.06, 6.432], [7.864, 3.404, 6.011], [1.165, 8.214, 6.418], [2.559, 4.74, 5.264], [1.379, 4.453, 7.767], [7.259, 0.64, 9.574], [2.488, 0.648, 11.114], [1.242, 4.994, 6.215], [0.971, 6.608, 6.246], [2.472, 6.519, 9.211], [9.532, 1.871, 11.793], [8.807, 0.178, 9.574], [4.744, 9.984, 10.125], [7.047, 4.146, 10.013], [9.262, 3.897, 6.675], [3.867, 6.323, 8.504], [2.393, 8.748, 10.445], [5.434, 0.229, 7.931], [4.122, 8.143, 6.116], [0.372, 7.36, 10.198], [6.134, 4.733, 8.805], [9.126, 5.378, 7.317], [7.634, 10.082, 6.274], [3.843, 5.244, 7.31], [3.732, 1.268, 17.464], [5.29, 6.622, 20.953], [5.289, 9.346, 20.759], [7.355, 1.384, 17.518], [8.789, 6.622, 20.951], [7.041, 4.136, 22.714], [3.625, 6.469, 17.043], [8.447, -0.346, 17.0], [8.792, 9.345, 20.76], [0.039, 1.695, 22.764], [8.789, 2.843, 22.341], [8.694, 4.325, 18.615], [6.732, -0.987, 15.85], [3.538, 4.136, 22.714], [8.788, 1.371, 20.951], [6.976, 6.351, 16.697], [3.539, 6.944, 22.766], [7.039, 1.694, 22.77], [8.895, 9.141, 18.638], [2.121, -0.19, 16.948], [2.516, 6.326, 15.172], [8.791, 8.092, 22.343], [0.04, 6.944, 22.766], [0.04, 9.387, 22.717], [0.584, 4.098, 15.345], [1.893, 4.143, 18.7], [7.37, 5.242, 15.023], [8.866, 8.375, 13.051], [5.371, -0.165, 17.224], [7.109, 8.118, 18.235], [8.731, 5.719, 17.292], [0.038, 4.137, 22.714], [1.79, 2.842, 22.341], [8.581, 6.46, 13.844], [6.879, 5.377, 19.064], [0.01, 0.014, 19.156], [7.039, 9.385, 22.717], [3.606, 5.359, 18.965], [5.211, 7.715, 16.723], [8.791, 4.096, 20.757], [3.31, 7.992, 18.379], [1.79, 9.345, 20.76], [5.29, 4.096, 20.758], [5.29, 1.371, 20.954], [5.469, 2.393, 17.172], [5.29, 2.843, 22.341], [7.039, 5.507, 21.241], [3.585, -0.02, 19.11], [7.639, 7.756, 15.339], [0.057, 4.851, 19.196], [1.79, 1.37, 20.952], [9.085, 2.759, 17.161], [3.54, 1.695, 22.767], [3.539, 0.256, 21.242], [5.358, 3.915, 18.622], [7.04, 6.944, 22.768], [1.789, 4.096, 20.758], [1.79, 8.092, 22.342], [7.114, 0.106, 19.155], [1.351, 2.591, 17.582], [0.039, 5.506, 21.24], [5.29, 8.092, 22.343], [0.038, 0.256, 21.241], [1.789, 6.622, 20.95], [3.539, 9.386, 22.718], [7.177, 2.922, 18.849], [3.231, 1.584, 15.509], [1.591, 9.3, 18.626], [1.798, -0.712, 14.063], [7.039, 0.256, 21.243], [3.539, 5.507, 21.24], [5.203, 8.942, 18.624], [0.077, 8.125, 18.246], [5.179, 5.096, 16.875], [-0.09, 6.511, 14.906], [1.866, 0.454, 15.259], [5.409, 9.592, 14.437], [3.572, 2.823, 18.766], [7.019, 1.039, 15.517], [0.154, 2.686, 16.306], [5.89, 3.111, 14.841], [1.308, 7.755, 13.192]]}, "run_times": ["melt and quench of 2 cells with the learned potential PET-MAD, 64 runs (154 atoms): 1,842 to 5,367 s each on 4 vCPUs (AMD EPYC, Intel Xeon).", "r²SCAN relaxation, 128 runs (154 atoms): 109 to 813 s each on 16 vCPUs (AMD EPYC, Intel Xeon).", "HSE06 single point, 4 runs (154 atoms): 447 to 645 s each on 16 vCPUs (AMD EPYC)."]}